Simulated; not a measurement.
{"series": "Ions by the loss of Cl from HfCl₄₋ₙ(OH)ₙ, in the gas", "what_changes": "the number of Cl ligands that OH replaces, n", "about": "These values are gathered from the members' own records, and the series may have further members that aren't given here. A pair of members is compared in the methods that have both. The methods disagree on it if two put it in opposite orders, each by more than any stated margin, and it's otherwise too close to tell if one is within that margin. Signs are counted likewise. A percentage is null where the mean size is within the margin. Agreement between methods doesn't show that they're right.", "quantities": [{"quantity": "the threshold at 0 K of dissociative attachment, with the electron on what is lost, in eV", "methods_and_checks": ["A threshold is the least energy that an electron has to bring for the parts at rest, with no barrier or resonance calculated, and a negative one means that the step gives out energy. Single points in PySCF, in a triple-zeta basis with diffuse functions (quadruple zeta for CCSD(T)), on ωB97X-D3(BJ) structures, with a shared spin–orbit shift and, unless the value is vertical, zero-point energy. A member may never have been made. Each ion has the lowest form that any start reached. Other isomers weren't searched for, and may lie lower. Thresholds of attachment aren't checked against measurements."], "members": [{"member": "e⁻ + HfCl4 → HfCl3 + Cl⁻", "ωB97M-V": 1.64, "PBE0-D3(BJ)": 1.66, "r²SCAN-D4": 1.67, "B2GP-PLYP-D3(BJ)": 1.74, "CCSD(T)": 1.67}, {"member": "e⁻ + HfCl3(OH) → HfCl2(OH) + Cl⁻", "ωB97M-V": 1.7, "PBE0-D3(BJ)": 1.7, "r²SCAN-D4": 1.7, "B2GP-PLYP-D3(BJ)": 1.78, "CCSD(T)": 1.72}, {"member": "e⁻ + HfCl2(OH)2 → HfCl(OH)2 + Cl⁻", "ωB97M-V": 1.76, "PBE0-D3(BJ)": 1.74, "r²SCAN-D4": 1.74, "B2GP-PLYP-D3(BJ)": 1.83, "CCSD(T)": 1.77}, {"member": "e⁻ + HfCl(OH)3 → Hf(OH)3 + Cl⁻", "ωB97M-V": 1.83, "PBE0-D3(BJ)": 1.78, "r²SCAN-D4": 1.79, "B2GP-PLYP-D3(BJ)": 1.87, "CCSD(T)": 1.82}], "agreement": {"margin": 0.05, "all methods": {"on_each_member's_sign": {"agree": 4, "disagree": 0}, "on_each_pair's_order": {"agree": 3, "disagree": 0, "too_close_to_tell": 3}}, "PBE0-D3(BJ) against ωB97M-V": {"on_each_member's_sign": {"agree": 4, "disagree": 0}, "on_each_pair's_order": {"agree": 3, "disagree": 0, "too_close_to_tell": 3}, "mean_difference": -0.0125, "mean_absolute_difference_as_percent_of_the_mean_size": 1.3, "mean_absolute_difference_in_changes_between_members_as_percent_of_their_mean_size": 36.5}, "r²SCAN-D4 against ωB97M-V": {"on_each_member's_sign": {"agree": 4, "disagree": 0}, "on_each_pair's_order": {"agree": 3, "disagree": 0, "too_close_to_tell": 3}, "mean_difference": -0.0075, "mean_absolute_difference_as_percent_of_the_mean_size": 1.3, "mean_absolute_difference_in_changes_between_members_as_percent_of_their_mean_size": 36.5}, "B2GP-PLYP-D3(BJ) against ωB97M-V": {"on_each_member's_sign": {"agree": 4, "disagree": 0}, "on_each_pair's_order": {"agree": 3, "disagree": 0, "too_close_to_tell": 3}, "mean_difference": 0.0725, "mean_absolute_difference_as_percent_of_the_mean_size": 4.2, "mean_absolute_difference_in_changes_between_members_as_percent_of_their_mean_size": 30.2}, "CCSD(T) against ωB97M-V": {"on_each_member's_sign": {"agree": 4, "disagree": 0}, "on_each_pair's_order": {"agree": 3, "disagree": 0, "too_close_to_tell": 3}, "mean_difference": 0.0125, "mean_absolute_difference_as_percent_of_the_mean_size": 1.0, "mean_absolute_difference_in_changes_between_members_as_percent_of_their_mean_size": 20.6}}}, {"quantity": "the threshold at 0 K of dissociative ionisation, in eV", "methods_and_checks": ["A threshold is the least energy that an electron has to bring for the parts at rest, with no barrier or resonance calculated, and a negative one means that the step gives out energy. Single points in PySCF, in a triple-zeta basis with diffuse functions (quadruple zeta for CCSD(T)), on ωB97X-D3(BJ) structures, with a shared spin–orbit shift and, unless the value is vertical, zero-point energy. A member may never have been made. Each ion has the lowest form that any start reached. Other isomers weren't searched for, and may lie lower. The check that follows covers only the members that are marked as within it. On 16 measured thresholds of dissociative ionisation (of halomethanes, three hydrides and three carbonyls), ωB97M-V is off by a mean of 0.25 eV (2.1%), which passes the limit of 3% that was set beforehand, as do its trends."], "members": [{"member": "e⁻ + HfCl4 → HfCl3⁺ + Cl + 2 e⁻", "ωB97M-V": 13.0, "PBE0-D3(BJ)": 12.93, "r²SCAN-D4": 13.02, "B2GP-PLYP-D3(BJ)": 13.01, "CCSD(T)": 13.0}, {"member": "e⁻ + HfCl3(OH) → HfCl2(OH)⁺ + Cl + 2 e⁻", "ωB97M-V": 12.62, "PBE0-D3(BJ)": 12.55, "r²SCAN-D4": 12.64, "B2GP-PLYP-D3(BJ)": 12.63, "CCSD(T)": 12.62}, {"member": "e⁻ + HfCl2(OH)2 → HfCl(OH)2⁺ + Cl + 2 e⁻", "ωB97M-V": 12.21, "PBE0-D3(BJ)": 12.14, "r²SCAN-D4": 12.23, "B2GP-PLYP-D3(BJ)": 12.22, "CCSD(T)": 12.21}, {"member": "e⁻ + HfCl(OH)3 → Hf(OH)3⁺ + Cl + 2 e⁻", "ωB97M-V": 11.79, "PBE0-D3(BJ)": 11.72, "r²SCAN-D4": 11.82, "B2GP-PLYP-D3(BJ)": 11.8, "CCSD(T)": 11.79}], "agreement": {"margin": 0.05, "all methods": {"on_each_member's_sign": {"agree": 4, "disagree": 0}, "on_each_pair's_order": {"agree": 6, "disagree": 0}}, "PBE0-D3(BJ) against ωB97M-V": {"on_each_member's_sign": {"agree": 4, "disagree": 0}, "on_each_pair's_order": {"agree": 6, "disagree": 0}, "mean_difference": -0.07, "mean_absolute_difference_as_percent_of_the_mean_size": 0.6, "mean_absolute_difference_in_changes_between_members_as_percent_of_their_mean_size": 0.0}, "r²SCAN-D4 against ωB97M-V": {"on_each_member's_sign": {"agree": 4, "disagree": 0}, "on_each_pair's_order": {"agree": 6, "disagree": 0}, "mean_difference": 0.0225, "mean_absolute_difference_as_percent_of_the_mean_size": 0.2, "mean_absolute_difference_in_changes_between_members_as_percent_of_their_mean_size": 0.7}, "B2GP-PLYP-D3(BJ) against ωB97M-V": {"on_each_member's_sign": {"agree": 4, "disagree": 0}, "on_each_pair's_order": {"agree": 6, "disagree": 0}, "mean_difference": 0.01, "mean_absolute_difference_as_percent_of_the_mean_size": 0.1, "mean_absolute_difference_in_changes_between_members_as_percent_of_their_mean_size": 0.0}, "CCSD(T) against ωB97M-V": {"on_each_member's_sign": {"agree": 4, "disagree": 0}, "on_each_pair's_order": {"agree": 6, "disagree": 0}, "mean_difference": 0.0, "mean_absolute_difference_as_percent_of_the_mean_size": 0.0, "mean_absolute_difference_in_changes_between_members_as_percent_of_their_mean_size": 0.0}}}, {"quantity": "the threshold at 0 K of dissociative attachment, with the electron on what remains, in eV", "methods_and_checks": ["A threshold is the least energy that an electron has to bring for the parts at rest, with no barrier or resonance calculated, and a negative one means that the step gives out energy. Single points in PySCF, in a triple-zeta basis with diffuse functions (quadruple zeta for CCSD(T)), on ωB97X-D3(BJ) structures, with a shared spin–orbit shift and, unless the value is vertical, zero-point energy. A member may never have been made. Each ion has the lowest form that any start reached. Other isomers weren't searched for, and may lie lower. Thresholds of attachment aren't checked against measurements."], "members": [{"member": "e⁻ + HfCl4 → HfCl3⁻ + Cl", "ωB97M-V": 3.89, "PBE0-D3(BJ)": 3.98, "r²SCAN-D4": 4.14, "B2GP-PLYP-D3(BJ)": 3.92, "CCSD(T)": 3.75}, {"member": "e⁻ + HfCl3(OH) → HfCl2(OH)⁻ + Cl", "ωB97M-V": 4.23, "PBE0-D3(BJ)": 4.26, "r²SCAN-D4": 4.4, "B2GP-PLYP-D3(BJ)": 4.23, "CCSD(T)": 4.08}, {"member": "e⁻ + HfCl2(OH)2 → HfCl(OH)2⁻ + Cl", "ωB97M-V": 4.61, "PBE0-D3(BJ)": 4.56, "r²SCAN-D4": 4.69, "B2GP-PLYP-D3(BJ)": 4.57, "CCSD(T)": 4.44}, {"member": "e⁻ + HfCl(OH)3 → Hf(OH)3⁻ + Cl", "ωB97M-V": 4.97, "PBE0-D3(BJ)": 4.88, "r²SCAN-D4": 5.02, "B2GP-PLYP-D3(BJ)": 4.92, "CCSD(T)": 4.8}], "agreement": {"margin": 0.05, "all methods": {"on_each_member's_sign": {"agree": 4, "disagree": 0}, "on_each_pair's_order": {"agree": 6, "disagree": 0}}, "PBE0-D3(BJ) against ωB97M-V": {"on_each_member's_sign": {"agree": 4, "disagree": 0}, "on_each_pair's_order": {"agree": 6, "disagree": 0}, "mean_difference": -0.005, "mean_absolute_difference_as_percent_of_the_mean_size": 1.5, "mean_absolute_difference_in_changes_between_members_as_percent_of_their_mean_size": 17.1}, "r²SCAN-D4 against ωB97M-V": {"on_each_member's_sign": {"agree": 4, "disagree": 0}, "on_each_pair's_order": {"agree": 6, "disagree": 0}, "mean_difference": 0.137, "mean_absolute_difference_as_percent_of_the_mean_size": 3.1, "mean_absolute_difference_in_changes_between_members_as_percent_of_their_mean_size": 19.1}, "B2GP-PLYP-D3(BJ) against ωB97M-V": {"on_each_member's_sign": {"agree": 4, "disagree": 0}, "on_each_pair's_order": {"agree": 6, "disagree": 0}, "mean_difference": -0.015, "mean_absolute_difference_as_percent_of_the_mean_size": 0.7, "mean_absolute_difference_in_changes_between_members_as_percent_of_their_mean_size": 7.7}, "CCSD(T) against ωB97M-V": {"on_each_member's_sign": {"agree": 4, "disagree": 0}, "on_each_pair's_order": {"agree": 6, "disagree": 0}, "mean_difference": -0.158, "mean_absolute_difference_as_percent_of_the_mean_size": 3.6, "mean_absolute_difference_in_changes_between_members_as_percent_of_their_mean_size": 3.0}}}]}